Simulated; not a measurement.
{"formula": "CsOsRhP2", "space_group": "I-4m2", "property": "Bader charges", "method": {"name": "r²SCAN, with Bader's analysis of the density", "program": "our DFT code", "known_error": "In our tests on over 100 crystals, our DFT code's and VASP's mean charges of an element differed by 0.01 e in the median, and by about 0.3 e at most, in perchlorates, where our DFT code's match a calculation with all the electrons."}, "notes": ["A Bader charge is not an oxidation state: in a salt it's usually smaller, and in an alloy it also counts how the atoms share the space.", "Our own script averages the atoms' charges, and gives any maximum of the density on a bond between two like atoms of a non-metal or metalloid to those atoms.", "Electrons between the atoms, as in an electride, count as an atom's unless the density has a maximum there.", "The values leave out spin–orbit coupling."], "values": {"mean_charges_e": {"Cs": 0.76, "Os": -0.05, "Rh": -0.15, "P": -0.28}, "mean_basin_volumes_Å3": {"Cs": 34.0, "Os": 19.6, "Rh": 17.5, "P": 21.3}}, "structure": {"cell": {"a": 3.97, "c": 14.421}, "sites": [["Cs", "2a", 0, 0, 0], ["Os", "2c", 0, 0.5, 0.25], ["Rh", "2d", 0, 0.5, 0.75], ["P", "4e", 0, 0, 0.334]], "relaxed_in": "r²SCAN", "starting_structure": "a calculated one from the Open Quantum Materials Database"}, "ground_state": {"method": "r²SCAN", "program": "our DFT code", "energy_above_hull_meV_per_atom": 0, "magnetic_order": "none"}, "run_times": {"this_property": ["Our DFT code, r²SCAN single point with Bader charges (5 atoms, 800 k-points): 27 s on 4 vCPUs (Intel Xeon)."]}}